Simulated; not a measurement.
{"formula": "MnRh", "space_group": "Pm-3m", "property": "orbital make-up of the electronic states", "method": {"name": "r²SCAN, with Löwdin's projections of the states", "program": "our DFT code", "known_error": "In our tests on 61 crystals, our DFT code and VASP agreed within 0.05 eV on a centre and 1 point on a share nine times in ten, but another choice of orbitals often changes a share by 10 to 60% of itself, and typically moves a centre by 0.1 eV, or by 0.3 for an early metal's d and 0.7 for a metal's p."}, "notes": ["Our DFT code projects the states on free atoms' orbitals, made orthogonal by Löwdin's method, and our own script averages over energy, so counts and shares are approximate.", "A shell's centre is the mean energy of the middle 80% of its filled states, over all its element's atoms, and its marks are the means around their 10% and 90% points. Its count includes its share of the bonds, so a formally empty shell has one too.", "Energies are from the Fermi level, and states are counted down to −12 eV. A shell may have gaps between its marks, so its centre is a mean and needn't be a level. Weight in a distant band can pull a mark far out, and the centre too.", "Densities of states are of both spins, and are converged to about 5%, except beside narrow peaks and in dips. Those at the Fermi level are averaged over about 0.1 eV, so beside a steep edge they take in its tail.", "The rest of the states lies in shells that aren't named, such as most elements' outer s, or in no orbital, as between the atoms. Most metals' empty p shells aren't projected on, so their neighbours' counts and shares take in part of that weight.", "The remaining notes are on the crystal's structure and ground state.", "r²SCAN can give a metal moments that are too large, or that the real one lacks, and can choose the wrong order.", "r²SCAN's large moments on Mn made several metals' volumes over 5% too large in our tests."], "caution": "The crystal's structure or ground state is in some doubt; see the notes after the results.", "structure": {"cell": {"a": 3.034}, "sites": [["Mn", "1a", 0, 0, 0], ["Rh", "1b", 0.5, 0.5, 0.5]], "relaxed_in": "r²SCAN", "starting_structure": "a measured one from the Crystallography Open Database"}, "values": {"filled_shells": {"Mn 3d": {"electrons_per_atom": 5.5, "centre_eV": -2.84, "lower_mark_eV": -4.7, "upper_mark_eV": -0.9}, "Rh 4d": {"electrons_per_atom": 8.5, "centre_eV": -2.61, "lower_mark_eV": -4.6, "upper_mark_eV": -0.8}}, "states_at_the_fermi_level_per_eV_per_atom": 0.81, "mean_states_per_eV_per_atom_in_ranges_from_the_fermi_level": {"−1.5 to 0 eV": 1.21, "−0.3 to 0 eV": 0.62, "0 to 0.3 eV": 0.7, "0 to 1.5 eV": 0.46}, "shares_at_the_fermi_level_percent": {"Rh 4d": 67, "Mn 3d": 21, "the rest": 12}, "states_at_the_fermi_level_per_eV_per_atom_of_its_element": {"Mn 3d": 0.34, "Rh 4d": 1.08}}, "ground_state": {"method": "r²SCAN", "program": "our DFT code", "energy_above_hull_meV_per_atom": 0, "magnetic_order": "antiferromagnetic", "kind_of_order_is_decided_in_this_method": false}, "notes_on_the_results": {"notes": ["Within 1.5 eV of the Fermi level the density of states, per eV and atom and averaged over about 0.1 eV, is highest (2.36) at the lower end of that range. Within 1.5 eV of the Fermi level it is lowest (0.22) at +0.80 eV.", "The remaining notes are on the crystal's structure and ground state.", "The crystal's relaxation began in space group P4/mmm with 2 atoms in the primitive cell, and ended within 0.03 Å of the higher symmetry of space group Pm-3m.", "The magnetic order is undecided, since the lowest states are too close to rank with confidence."]}, "run_times": {"this_property": ["Our DFT code, r²SCAN single point with density of states (8 atoms, 10×10×10 k-mesh, 18×18×18 k-mesh for the density of states, spin-polarised): 40 s on 16 vCPUs (AMD EPYC)."]}}